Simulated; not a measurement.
{"title": "A matched pair for the selective deposition of HfO₂: HfCl₄, with aniline as the inhibitor, on O-covered W and on SiO₂", "precursor": "HfCl₄ [hafnium tetrachloride]", "inhibitor": "aniline", "series": ["Selective deposition: HfCl₄ [hafnium tetrachloride], after aniline, on two surfaces. The first is each member in turn, and the second is amorphous SiO₂ with 4.1 OH per nm²"], "method": "Plane-wave PAW DFT, on periodic slabs. Learned potentials quenched any glass and proposed the poses and paths, and r²SCAN+rVV10 refined the lowest, so it gives the structures, bond lengths and charges. The other functionals' energies are single points on those structures, with hybrids only where the slab has a gap. A lower pose or path may exist, and only a few sorts of first reaction were searched. On a layer those were up to three sorts at what is left of the surface, and one attack on the inhibitor.", "known_errors": "Such calculations failed our test of whether they predict a measured selectivity. A kinetic rule, which we fixed beforehand, turned their energies into a call of growth on one surface, on the other, or with no selectivity. It was right for 22 of 50 published cases (44%), where always saying “no selectivity” is right for 25. Of the 25 selective cases it got 6 and had 3 backwards, and it called 9 of the other 25 selective. Where all the functionals agreed it was right for 19 of 38. On 24 further cases it got 11, as does that same guess. This tests the slabs, the energies and that rule together, and says nothing of any one energy's accuracy. The simpler comparisons of rates that are given here weren't tested themselves, and neither they nor the methods' agreement should be read as a forecast of whether or where a film grows. Each surface is one small, ideal patch, which is taken to stay as it is. A rate is that of the most reactive site that was found, however scarce, so a face with few such sites can seem as reactive as one with many. Steps, grain boundaries, dirt, later reactions, the precursor's decomposition in the gas and the growth of nuclei are left out, so a ratio of first steps' rates isn't a film's selectivity. This method's transition states missed our check against measurements: r²SCAN+rVV10 put 18 of 19, mostly of small molecules on silicon and metals, lower against the gas than experiments do, and was off by 0.38 eV on average (76% of their mean size, or 3.7 decades in a rate at 250 °C), and rev-vdW-DF2 by 0.30 eV (59%). A second check judged r²SCAN+rVV10's mean errors by pass marks that we fixed beforehand. Its measurements are mostly of small molecules, and its desorptions mostly of weakly bound ones, near 200 K. The 55 free-energy barriers to desorption from metals were 22% off, mostly too high, which passes, but is no better than guessing one value for all (rev-vdW-DF2 was 30% off, mostly too low, and misses). Without Au and Ag r²SCAN+rVV10's error is 32%, which would miss. The 31 on bare oxides and graphite were 18% off, which passes (rev-vdW-DF2 was 29% off, and misses). The 20 prefactors of desorption were 1.5 decades off, mostly too high, which only just passes, but is no better than guessing one value for all. The 16 free-energy barriers to a first reaction on metals were 26% off, mostly too low, which misses (rev-vdW-DF2 was 26% off, mostly too low, and misses). The 14 free-energy barriers to a layer's decomposition on metals were 51% off, mostly too high, which misses, and is no better than guessing one value for all (rev-vdW-DF2 was 50% off, and misses). The worst was four times too high, in a perfect layer that left its fragments no free site, and 3 more layers gave no value. The 10 chances that a precursor reacts at a collision were 4.2 decades off, too high in 8, which misses, and is no better than guessing one value for all (rev-vdW-DF2 was 4.0 decades off, too high in 8, and misses). About half of those references are our estimates from the dose that saturates a face, whereas the calculation is for its best site. The 12 chances that H₂ or CH₄ reacts at a collision with a metal were 1.6 decades off, too high in 12, which passes (rev-vdW-DF2 was 1.0 decades off, too high in 10, and passes). The 43 full layers' densities were 27% off, which misses. On metals the outcome was right for 42 of 43 molecules that react on heating, and 18 of 27 that leave whole, which misses. Another 5 of its slowest cases hadn't ended. No rate was checked for a precursor of Mo, Ru or Hf, on a native oxide, or for any precursor on a layer. The SiO₂ slab isn't in its lowest form. The values here count from the slab as it was prepared, unless they say otherwise.", "definitions": "Energies are electronic ones, in eV, with no zero-point term. A binding energy, a top and a reaction energy count from the surface and the molecule apart, and are negative where they lie lower. A reaction's top is its highest saddle, or what stands in for one, and its products may lie higher still. Its barrier is that top above the whole molecule's bound state, as it's given. No barrier was searched between that state and the gas or a path's start, so the desorption barrier is taken as the binding's size. A reaction's values are those of the site where its path was followed, and its product may lie lower at another. A table of the fastest reaction's rates takes each method's own fastest at each temperature. But on a layer each reaction's way in from the gas was followed too, and gives the top where it's the harder step. A star marks what is bound to the surface, and ·H a molecule or ligand that has taken up a hydrogen.", "rates": {"about": "Rates are by transition-state theory, from each named method's energies on r²SCAN+rVV10's structures, with a value for each temperature. The spread is the range of the methods' logarithms. rev-vdW-DF2 and optB88-vdW are close kin, so their agreement shows little. Gases are ideal, with their translation, rigid rotation, symmetry number and spin. Calculated vibrations are r²SCAN+rVV10's harmonic ones, of the whole molecule and of the surface's light atoms that it engages. A small imaginary one counts as real, and any under 50 cm⁻¹ is raised to that. Vibrations from the clean face are r²SCAN+rVV10's harmonic ones for the same sort of state without the inhibitor, so they leave out any entropy that crowding takes. Estimated vibrations come from a rule of ours, which turns a gas's rigid motions into soft vibrations and is fitted to calculated ones, so their prefactors are only typical ones. On 919 calculated states, most of them outside that fit, it misses the free energy's thermal part by 12% on average (about 13-fold in a rate at 280 °C), and by far more with bulky ligands, so it's shifted to match a like calculated state where there is one. Every site is taken to cover 0.2 nm², to match the calculated one, to ignore its neighbours and to trap each molecule that strikes it while it's empty. Desorption follows from that by detailed balance. “At once” marks a constant over kT/h, about 10¹³ s⁻¹, where this theory fails and no spread is given. A reaction's rate is how fast an unreacted site is converted for good, if that were its only reaction. A product can fall back until its by-product leaves, or until a further step uses it up, which is assumed to take a second. Only the time that a site spends unreacted is counted, so a rate can exceed that step's. A reaction with no barrier, whose product lies below the bound molecule, is taken straight from the gas, with no wait as that molecule, so its rate is an upper limit. An H atom that splits off an arriving molecule on a metal is assumed not to return. The rate includes the wait for a molecule, so it can't exceed the collisions, and methods that all reach that limit may still differ on the barrier. Tunnelling, other conformers and a weakly bound molecule's free gliding are left out, so the spread isn't the whole error. These are single steps on an ideal face, and not rates of growth.", "celsius": [150, 250, 350], "pressures_Pa": {"precursor": 10, "inhibitor": 100}}, "surfaces": {"O-covered W": {"is": "W(110), with half a layer of O in threefold hollows (2×1)", "work_function_eV": {"r²SCAN+rVV10": 5.13}}, "SiO₂": {"is": "amorphous SiO₂ with 4.1 OH per nm²", "note": "This is one patch of 1.5 nm² of one glass, whose sites differ from each other and from other patches'. It has strained small rings, and hollows about 5 Å deep.", "slab's_band_edges_from_the_vacuum_eV": {"r²SCAN+rVV10": {"highest_filled": -8.15, "lowest_empty": -1.93}, "HSE06-D3(BJ)": {"highest_filled": -9.09, "lowest_empty": -1.75}}}}, "precursor_on_the_clean_surfaces": {"O-covered W": {"cell": "1.13 nm², 72 atoms before the gas, 3×3 k-points and 540 eV", "whole_molecule": {"held_by": "2 bonds between its Hf and the face's O, 3 bonds between its Cl and the face's W and 3 bonds between its Hf and the face's W", "shortest_distances_Å": {"its Hf to the face's O": 2.07, "its Cl to the face's W": 2.53, "its Hf to the face's W": 3.17}, "its_most_stretched_bond": "Hf–Cl, by 20%", "bader_charge_of_the_bound_molecule_e": -0.02, "binding_energy_eV": {"r²SCAN+rVV10": -2.18, "rev-vdW-DF2": -1.76, "optB88-vdW": -1.82, "spread": "0.42 eV (19%)"}, "vibrations": "calculated", "desorption": {"log10_prefactor_per_second_at_250_C": 17.2, "log10_rate_constant_per_second": {"r²SCAN+rVV10": [-7.4, -2.7, 0.5], "rev-vdW-DF2": [-2.5, 1.3, 3.8], "optB88-vdW": [-3.1, 0.8, 3.4], "spread": [4.9, 4.0, 3.3]}}}, "fastest_reaction_by_r²SCAN+rVV10_at_250_C": {"equation": "HfCl₄ → HfCl₃* + Cl*", "doubts": ["Some of these results are doubtful; see the notes after them."], "sort": "scission of its Hf–Cl bond", "bader_charge_of_the_gas's_atoms_at_its_end_e": -0.03, "reaction_energy_eV": {"r²SCAN+rVV10": -2.35, "rev-vdW-DF2": -1.89, "optB88-vdW": -1.88, "spread": "0.47 eV (20%)"}, "vibrations": "calculated", "notes_on_the_results": {"doubts": ["No barrier was found on the path to its product, so its rate is an upper limit."]}}}, "SiO₂": {"cell": "1.45 nm², 101 atoms before the gas, 1×1 k-points and 540 eV", "whole_molecule": {"held_by": "2 bonds between its Hf and the face's O and 2 hydrogen bonds between its Cl and the face's H", "shortest_distances_Å": {"its Hf to the face's O": 2.32, "its Cl to the face's H": 2.36}, "its_most_stretched_bond": "Hf–Cl, by 6%", "bader_charge_of_the_bound_molecule_e": -0.04, "binding_energy_eV": {"r²SCAN+rVV10": -1.32, "rev-vdW-DF2": -1.03, "optB88-vdW": -1.28, "HSE06-D3(BJ)": -1.36, "ωB97M-V": -1.44, "spread": "0.41 eV (31%)"}, "vibrations": "calculated", "desorption": {"log10_prefactor_per_second_at_250_C": 17.4, "log10_rate_constant_per_second": {"r²SCAN+rVV10": [3.0, 5.7, 7.6], "rev-vdW-DF2": [6.4, 8.5, 9.9], "optB88-vdW": [3.5, 6.2, 8.0], "HSE06-D3(BJ)": [2.5, 5.4, 7.3], "ωB97M-V": [1.6, 4.6, 6.7], "spread": [4.8, 3.9, 3.2]}}}, "fastest_reaction_by_r²SCAN+rVV10_at_250_C": {"equation": "O–H* + HfCl₄ → O–HfCl₃* + HCl", "sort": "exchange of its Cl with the face's O–H", "lengths_at_its_top_Å": {"O–H, parting": 1.39, "H–Cl, forming": 1.43, "Hf–O, forming": 2.1}, "reaction_energy_with_the_by_product_in_the_gas_eV": {"r²SCAN+rVV10": -0.56, "rev-vdW-DF2": -0.43, "optB88-vdW": -0.59, "HSE06-D3(BJ)": -0.66, "ωB97M-V": -0.67, "spread": "0.24 eV (43%)"}, "desorption_barrier_of_the_by_product_eV": {"r²SCAN+rVV10": 0.5, "rev-vdW-DF2": 0.4, "optB88-vdW": 0.49, "HSE06-D3(BJ)": 0.43, "ωB97M-V": 0.49, "spread": "0.10 eV (20%)"}, "vibrations": "calculated", "log10_prefactor_per_second_at_250_C": 12.5}}}, "inhibitor_on_the_clean_surfaces": {"O-covered W": {"cell": "1.13 nm², 72 atoms before the gas, 3×3 k-points and 540 eV", "whole_molecule": {"held_by": "1 bond between its N and the face's W", "shortest_distances_Å": {"its N to the face's W": 2.38}, "its_most_stretched_bond": "N–C, by 4%", "bader_charge_of_the_bound_molecule_e": 0.15, "binding_energy_eV": {"r²SCAN+rVV10": -1.35, "rev-vdW-DF2": -1.18, "optB88-vdW": -1.31, "spread": "0.17 eV (13%)"}, "vibrations": "calculated", "desorption": {"log10_prefactor_per_second_at_250_C": 18.0, "log10_rate_constant_per_second": {"r²SCAN+rVV10": [3.4, 6.2, 8.1], "rev-vdW-DF2": [5.4, 7.9, 9.5], "optB88-vdW": [3.9, 6.6, 8.4], "spread": [2.0, 1.7, 1.4]}}}, "fastest_reaction_by_r²SCAN+rVV10_at_250_C": {"equation": "aniline → NHPh* + H*, by N–H scission, with the H going to the face's O", "doubts": ["Some of these results are doubtful; see the notes after them."], "sort": "scission of its N–H bond at the face's O", "lengths_at_its_top_Å": {"N–H, parting": 1.47, "H–O, forming": 1.08}, "bader_charge_of_the_gas's_atoms_at_its_end_e": 0.17, "reaction_energy_eV": {"r²SCAN+rVV10": -0.84, "rev-vdW-DF2": -0.61, "optB88-vdW": -0.67, "spread": "0.23 eV (27%)"}, "vibrations": "calculated and estimated", "log10_prefactor_per_second_at_250_C": 12.6, "notes_on_the_results": {"doubts": ["By r²SCAN+rVV10 at 250 °C its H could return within a second, so its rate holds only if that H is carried off.", "Its reaction energy is that of a lower form of the product, to which no way was calculated."]}}, "other_reactions": [{"equation": "aniline → C₆H₆N* + H*, by C–H scission, on the face's metal atoms", "doubts": ["Some of these results are doubtful; see the notes after them."], "r²SCAN+rVV10": {"reaction_energy_eV": -1.36}, "notes_on_the_results": {"doubts": ["Its reaction energy is that of a lower form of the product, to which no way was calculated."]}}, {"equation": "aniline → NHPh* + H*, by N–H scission, on the face's metal atoms", "r²SCAN+rVV10": {"reaction_energy_eV": -1.94}}, {"equation": "aniline → C₆H₆N* + H*, by C–H scission, with the H going to the face's O", "r²SCAN+rVV10": {"reaction_energy_eV": -0.38}, "notes_on_the_results": {"doubts": ["At 250 °C its product mostly falls back."]}}]}, "SiO₂": {"cell": "1.45 nm², 101 atoms before the gas, 1×1 k-points and 540 eV", "whole_molecule": {"held_by": "1 hydrogen bond between its N and the face's H", "shortest_distances_Å": {"its N to the face's H": 1.73}, "bader_charge_of_the_bound_molecule_e": 0.11, "binding_energy_eV": {"r²SCAN+rVV10": -1.13, "rev-vdW-DF2": -1.03, "optB88-vdW": -1.3, "HSE06-D3(BJ)": -1.16, "ωB97M-V": -1.17, "spread": "0.27 eV (24%)"}, "vibrations": "calculated", "desorption": {"log10_prefactor_per_second_at_250_C": 17.4, "log10_rate_constant_per_second": {"r²SCAN+rVV10": [5.1, 7.5, 9.0], "rev-vdW-DF2": [6.3, 8.5, 9.9], "optB88-vdW": [3.1, 5.8, 7.7], "HSE06-D3(BJ)": [4.7, 7.2, 8.8], "ωB97M-V": [4.7, 7.1, 8.7], "spread": [3.2, 2.7, 2.2]}}}, "fastest_reaction_by_r²SCAN+rVV10_at_250_C": {"equation": "OH* + aniline → NHPh* + H₂O", "doubts": ["Some of these results are doubtful; see the notes after them."], "sort": "condensation of its N–H with the face's O–H group", "lengths_at_its_top_Å": {"N–H, parting": 1.34, "O–H, parting": 1.34, "Si–N, forming": 1.85, "H–O, forming": 1.18}, "desorption_barrier_of_the_by_product_eV": {"r²SCAN+rVV10": 0.5, "rev-vdW-DF2": 0.38, "optB88-vdW": 0.46, "HSE06-D3(BJ)": 0.39, "ωB97M-V": 0.47, "spread": "0.12 eV (24%)"}, "vibrations": "calculated", "log10_prefactor_per_second_at_250_C": 11.8, "notes_on_the_results": {"doubts": ["An approximate top stands in for its transition state, so its rate is rough.", "Its top is a saddle that a separate search of ours found, and wasn't converged again here."]}}, "other_reactions": [{"equation": "aniline → NHPh* + H*, by N–H scission, opening one of the face's Si–O bonds", "r²SCAN+rVV10": {"reaction_energy_eV": -0.46}, "notes_on_the_results": {"doubts": ["At 250 °C its product mostly falls back."]}}]}}, "inhibitor_layers": {"O-covered W": {"form": "a layer of C₆H₆N from aniline, held by N–W bonds (aniline → C₆H₆N* + ½ H₂)", "molecules_in_the_cell": 6, "molecules_per_nm2": 3.5, "height_Å": 4.8, "bonds_to_the_face": {"N–W": {"for_each_molecule": 2.0, "mean_Å": 2.19}}, "share_of_the_face_hidden_from_above": 0.97, "widest_opening_from_above_Å": 0.4, "widest_opening_with_one_missing_Å": 4.4, "energy_of_adding_the_first_eV": {"r²SCAN+rVV10": -1.37, "rev-vdW-DF2": -1.18, "optB88-vdW": -1.26, "spread": "0.19 eV (14%)"}}, "SiO₂": {"form": "a layer of C₆H₆N from aniline, held by N–Si bonds, in place of some of the face's OH (aniline + OH* → C₆H₆N* + H₂O)", "molecules_in_the_cell": 5, "molecules_per_nm2": 3.4, "height_Å": 3.9, "bonds_to_the_face": {"N–Si": {"mean_Å": 1.7}}, "hydrogen_bonds": {"the face's O–H to its N": {"for_each_molecule": 0.2, "mean_Å": 1.78}, "its N–H to the face's O": {"for_each_molecule": 0.2, "mean_Å": 2.17}}, "share_of_the_face_hidden_from_above": 0.81, "widest_opening_from_above_Å": 3.2, "widest_opening_with_one_missing_Å": 4.3, "energy_of_adding_the_first_eV": {"r²SCAN+rVV10": 0.11, "rev-vdW-DF2": 0.12, "optB88-vdW": -0.07, "HSE06-D3(BJ)": -0.05, "ωB97M-V": 0.0, "spread": "0.19 eV (173%)"}, "notes_on_the_results": {"doubts": ["By r²SCAN+rVV10 this form wouldn't be taken up in 100 s at 100 Pa and then stay for a second, between 100 and 300 °C, so the layer may not form.", "At 200 °C, with the inhibitor at 100 Pa and what it gives off at 0.1 Pa, this layer's free energy is about 0.4 eV a cell above that of a layer of 1 molecule, by r²SCAN+rVV10 and a lone molecule's thermal terms. So it would fill only with more of the inhibitor, or less of that gas."]}}}, "precursor_on_a_full_layer": {"O-covered W": {"cell": "1.70 nm², with 186 atoms in the slab and its layer, 2×2 k-points and a cutoff of 540 eV", "whole_molecule": {"held_by": "no bond or hydrogen bond, going by distances", "shortest_distances_Å": {"its Hf to an inhibitor's C": 2.91}, "height_of_its_Hf_above_the_undisturbed_layer's_highest_heavy_atom_Å": 2.6, "bader_charge_of_the_bound_molecule_e": -0.05, "binding_energy_eV": {"r²SCAN+rVV10": -0.45, "rev-vdW-DF2": -0.33, "optB88-vdW": -0.49, "spread": "0.16 eV (36%)"}, "vibrations": "estimated", "desorption": {"log10_rate_constant_per_second": {"r²SCAN+rVV10": [12.4, "at once", "at once"], "rev-vdW-DF2": ["at once", "at once", "at once"], "optB88-vdW": [11.9, 12.8, "at once"]}}}, "other_reactions": [{"equation": "HfCl₄ → HfCl₃* + Cl*", "r²SCAN+rVV10": {"reaction_energy_eV": 0.45}, "notes_on_the_results": {"doubts": ["At 250 °C its product mostly falls back."]}}]}, "SiO₂": "It wasn't calculated, since this layer isn't shown to stay at any of these temperatures, by any of the methods."}, "precursor_on_a_layer_with_one_molecule_missing": {"O-covered W": {"cell": "1.70 nm², with 173 atoms in the slab and its layer, 2×2 k-points and a cutoff of 540 eV", "doubts": ["Some of these results are doubtful; see the notes after them."], "whole_molecule": {"held_by": "bonding of its Hf to the face's O and hydrogen bonding of its Cl to an inhibitor's H", "shortest_distances_Å": {"its Cl to an inhibitor's H": 2.32, "its Hf to the face's O": 2.09}, "height_of_its_Hf_above_the_undisturbed_layer's_highest_heavy_atom_Å": -1.8, "bader_charge_of_the_bound_molecule_e": -0.07, "binding_energy_eV": {"r²SCAN+rVV10": -0.9, "rev-vdW-DF2": -0.62, "optB88-vdW": -0.88, "spread": "0.28 eV (31%)"}, "vibrations": "estimated", "desorption": {"log10_prefactor_per_second_at_250_C": 17.2, "log10_rate_constant_per_second": {"r²SCAN+rVV10": [7.8, 9.6, 10.8], "rev-vdW-DF2": [11.2, 12.4, "at once"], "optB88-vdW": [8.0, 9.8, 11.0], "spread": [3.4, 2.8, null]}}}, "fastest_reaction_by_r²SCAN+rVV10_at_250_C": {"doubts": ["Some of these results are doubtful; see the notes after them."], "sort": "an attack at the N that anchors the inhibitor, with a ligand going to the face's W", "lengths_at_its_top_Å": {"Hf–Cl, parting": 3.11, "Hf–N, forming": 2.56}, "reaction_energy_eV": {"r²SCAN+rVV10": -1.89, "rev-vdW-DF2": -1.48, "optB88-vdW": -1.61, "spread": "0.41 eV (22%)"}, "vibrations": "estimated", "log10_prefactor_per_second_at_250_C": 13.1, "notes_on_the_results": {"doubts": ["A constrained structure stands in for its transition state, so its rate is rough.", "Its top is a structure with its reacting bonds held near the proposed lengths, since DFT's own scan from there met no smooth crest (a tenth of such scans rose by over 0.2 eV and then fell).", "Other bonds changed too, or an inhibitor was pushed up, and the energies include that."]}}, "other_reactions": [{"equation": "HfCl₄ → HfCl₃* + Cl*", "doubts": ["Some of these results are doubtful; see the notes after them."], "r²SCAN+rVV10": {"reaction_energy_eV": -1.44}, "notes_on_the_results": {"doubts": ["No barrier was found.", "At 250 °C its product mostly falls back.", "That nothing hinders its way from the gas is the learned potential's finding alone."]}}], "notes_on_the_results": {"doubts": ["The search moved inhibitors by up to 2.5 Å across the face, and the energies include that. No barrier to those moves was calculated, so the layer may block more than this shows."]}}, "SiO₂": "It wasn't calculated, since this layer isn't shown to stay at any of these temperatures, by any of the methods."}, "comparison": {"about": "These are calculated steps on ideal slabs, and no forecast of whether or where a film grows, even where the methods agree. A rule that we built on such steps called 22 of 50 published cases of selective deposition rightly (44%), where always saying “no selectivity” gets 25. What follows comes from the same states as the rates above. The precursor's uptake is how often an empty site gains it for at least a second. Where the bound molecule stays that long, every collision is assumed to count, less any that a calculated saddle before that state turns back. Otherwise it's the collisions times the chance of its likeliest reaction that leaves its central atom there. It has a range where a product can fall back or carry that atom off, or where the whole molecule, if it ignored its neighbours, would fill most sites but leaves within a second, as the further step that uses that state up takes a second or no time. Where r²SCAN+rVV10 has a by-product leave within that second, its calculated exit is the further step, and gives no range. By our own criterion the inhibitor stays where a lone molecule takes the layer's form within 100 s at 100 Pa, and then can't return to the gas within a second. A form that loses an H to a metal, or an acidic one to a bare metallic nitride's N or a metal's adsorbed O (whose hop to the metal is assumed), stays instead unless it's over 0.2 eV uphill in free energy, with that H adsorbed or gone as H₂ at 0.1 Pa, and always where we lack the H's energy. The layer is then taken to be complete, unless heat removes one of its molecules, or takes one over the top of a scission on a metal (other than a β hydrogen's), within a second, which may only thin it, and the precursor then has no rate. Nor has it where a form that wouldn't last crosses such a top, or loses one of two fragments other than H, sooner than it returns to the gas. Otherwise, where no form stays the surface is taken to be clean, though a few molecules may still break there, and where only another form does, whose layer wasn't calculated, the precursor has no rate. A layer is full by our own cut-off on what a further molecule gains, and a missing molecule's site is as it was before the inhibitor came. Further bonds, cross-links and reactions of a molecule's leftover ligands are left out, and only a few sorts of loss were searched. A form that has given off a by-product is assumed not to return, though on a hydroxylated oxide it might, by taking a neighbouring OH's proton.", "the_inhibitor's_fate": {"O-covered W": {"note": "These leave out its decomposition, which has no calculated rate.", "r²SCAN+rVV10": ["stays unless it decomposes", "stays unless it decomposes", "stays unless it decomposes"], "rev-vdW-DF2": ["stays unless it decomposes", "stays unless it decomposes", "stays unless it decomposes"], "optB88-vdW": ["stays unless it decomposes", "stays unless it decomposes", "stays unless it decomposes"]}, "SiO₂": {"r²SCAN+rVV10": ["reacts too slowly to stay", "reacts too slowly to stay", "reacts too slowly to stay"], "rev-vdW-DF2": ["reacts too slowly to stay", "reacts too slowly to stay", "reacts too slowly to stay"], "optB88-vdW": ["reacts too slowly to stay", "reacts too slowly to stay", "reacts too slowly to stay"], "HSE06-D3(BJ)": ["reacts too slowly to stay", "reacts too slowly to stay", "reacts too slowly to stay"], "ωB97M-V": ["reacts too slowly to stay", "reacts too slowly to stay", "reacts too slowly to stay"]}}, "log10_of_the_precursor's_uptake_on_O-covered W_over_that_on_SiO₂": {"without the inhibitor": {"r²SCAN+rVV10": [0.0, 0.0, 0.0], "rev-vdW-DF2": [0.1, 0.1, "-1.9 to 1.0"], "optB88-vdW": [0.0, -0.4, "-2.9 to 0.1"], "spread": [0.1, 0.5, 2.9]}}, "at_250_C": {"the inhibitor": "By r²SCAN+rVV10, on O-covered W the inhibitor stays unless it decomposes, and on SiO₂ it reacts too slowly to stay. On O-covered W the layer's form lasts only if the H that it loses is carried off. On O-covered W no rate is given for the layer's loss by heat or H₂O. On SiO₂ the inhibitor would react in about 10^4.9 s, so a longer dose or a slightly lower barrier would leave some of it. On SiO₂ the inhibitor's own barrier is rough, as its top is no saddle.", "without the inhibitor": "By r²SCAN+rVV10, on O-covered W the precursor binds by 2.2 eV and stays, and is assumed to be taken up at every collision, which is an upper limit, as any barrier on its way in is left out. On SiO₂ the precursor is taken up by reacting (O–H* + HfCl₄ → O–HfCl₃* + HCl), at about 10^4 s⁻¹. Its calculated uptake is within tenfold on the two by all 3 methods. It's over 1 s⁻¹ on both by all 3 methods."}}, "run_times": {"about": "Measured hours of all the calculations that this pair draws on, most of which other records share. A card is a GPU.", "programs": ["dft", "dft", "PET-MAD-S 1.6.0", "dft-python", "simple-dftd3 1.7"], "r²SCAN+rVV10": {"core_hours": 1091.81}, "rev-vdW-DF2": {"core_hours": 193.36}, "optB88-vdW": {"core_hours": 218.14}, "HSE06-D3(BJ)": {"core_hours": 2.75, "card_hours": 0.1}, "ωB97M-V": {"core_hours": 6.97, "card_hours": 0.2}, "searches, and other runs": {"core_hours": 399.34, "card_hours": 0.2}}}